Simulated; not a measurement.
{"material": "amorphous Nb₀.₅Zr₀.₅O₁.₃₇N₀.₅₉ on monolayer WSe₂", "family": "amorphous insulators on monolayer channels", "design": {"channel": "WSe2", "host": "Nb", "guest": "Zr", "share": 0.5, "nitrogen": 0.3}, "what": "one periodic stack of amorphous Nb₀.₅Zr₀.₅O₁.₃₇N₀.₅₉ and monolayer WSe₂, with two interfaces", "formula": "Nb20W12Zr20H8N24O58Se24", "method": "A stack is periodic, with one perfect trigonal prismatic sheet of 12 formula units between the two faces of a film of the insulator. The film was melted and quenched alone by the learned potential PET-MAD, with every mass set to 25 u, and four hydrogens on each face, which extra anions balance (two H₂O in an oxide). Restraints kept it within 21 Å, the anions apart, and each hydrogen on an anion near its face. That potential, with D3's dispersion, laid the sheet on the film and set the stack's height. Then r²SCAN+rVV10 relaxed its atoms for up to about eight steps at Γ, and r²SCAN at one other k-point lined up the sheet and the film's middle by the potentials at their atoms. The insulator's edges are medians over 6 cells of the glass alone, which PET-MAD quenched and r²SCAN relaxed. They are from PBE0 with 1/ε∞ of exact exchange, in one snapshot of PET-MAD's zero-point and 300 K vibrations. The sheet is cut from the 2H crystal, as r²SCAN+rVV10 relaxes that. Its edges are the free sheet's in HSE06, each moved as spin–orbit coupling moves r²SCAN's. The code is our DFT code, but for the crystal, the spin–orbit shifts and the glass's ε∞, which are VASP's.", "check_against_measurements": {"summary": "This method failed its check, against 20 barriers for holes by photoemission on MoS₂ and WS₂ of one or more layers. A change of insulator was 1.31 eV off (root mean square), where 0.5 was allowed and predicting no change gives 1.28. The values were 1.0 eV off, and the worst, one each of TiO₂ and ZnO, 2.5 eV. Three changes of channel on silica were 0.95 eV off, against 0.57. Six conduction edges by internal photoemission were from 0.4 eV too low to 1.4 eV too high. These figures are from before hydrogen was tethered to the anions in the melt. The channel's gap, which the barrier for electrons subtracts, is unchecked, as are the density, the permittivity and the bonds.", "properties": {}}, "caveats": ["The barriers rest on the dipoles of the film's faces, which the potential and the assumed amount of hydrogen set, and the standard errors leave that out. The potential feels no long-range field, and nothing keeps a film unpolarised. So a stack's barriers are for the film's middle, between faces whose own can differ by 2 eV. An insulator that is grown on a sheet may meet it quite differently, and its screening of the sheet's gap isn't included.", "A stack has a gap if r²SCAN gives it over 0.3 eV at its one k-point. The others are averaged in, and the mean is unsound if they are the majority.", "By our own rule, a cell is partly crystallised if its cations' strongest Bragg peak is over half a perfect crystal's. Glassy ones have 0.15 to 0.4 of it, and some lie between.", "The hybrid's gaps of these glasses can miss those of real films by about 2 eV either way. Silica's is 9.9 eV against a measured 8.9 (Afanas'ev and Stesmans, 2000).", "The quick quench leaves defects in some films, such as molecules of water, or silicon with under four anions."], "this_stack": {"electron_barrier_ev": 0.165, "hole_barrier_ev": 1.471, "r2scan_gap_at_one_k_point_ev": 1.882}, "mean_of_all_stacks": {"electron_barrier_ev": -0.256, "hole_barrier_ev": 1.893, "percent_with_a_gap": 100.0}, "partly_crystallised": false, "strongest_bragg_peak_of_the_cations": 0.306, "closest_pair_across_without_hydrogen": {"atoms": "Se–N", "angstrom": 3.18}, "hydrogens_on_no_anion": 0, "oxygens_with_two_or_more_hydrogens": 0, "quench_ps": 14.1, "structure_from_learned_potential": {"lattice_angstrom": [[11.424, 0.0, 0.0], [-5.712, 9.894, 0.0], [0.0, 0.0, 23.648]], "sites_fractional": [["W", 0.1641, 0.6531, 0.0752], ["Se", 0.832, 0.3205, 0.0048], ["Se", 0.8293, 0.3187, 0.1458], ["W", 0.3298, 0.9859, 0.0748], ["Se", 0.9973, 0.6523, 0.0049], ["Se", 0.9972, 0.6532, 0.1456], ["W", 0.1642, 0.1512, 0.0758], ["Se", 0.8305, 0.8189, 0.0037], ["Se", 0.83, 0.8196, 0.1451], ["W", 0.331, 0.4868, 0.0758], ["Se", 0.9991, 0.1546, 0.0068], ["Se", 0.9959, 0.1515, 0.1452], ["W", 0.4957, 0.8181, 0.0739], ["Se", 0.1648, 0.4861, 0.0057], ["Se", 0.1648, 0.4879, 0.1461], ["W", 0.4977, 0.3193, 0.0755], ["Se", 0.1636, 0.9861, 0.0044], ["Se", 0.1635, 0.9846, 0.1458], ["W", 0.6639, 0.6528, 0.0748], ["Se", 0.3296, 0.3192, 0.0059], ["Se", 0.3301, 0.3184, 0.1452], ["W", 0.8294, 0.9846, 0.0745], ["Se", 0.4965, 0.6509, 0.0041], ["Se", 0.4982, 0.6544, 0.1452], ["W", 0.6635, 0.1531, 0.0745], ["Se", 0.3292, 0.819, 0.0041], ["Se", 0.3313, 0.82, 0.1451], ["W", 0.8306, 0.4862, 0.0755], ["Se", 0.4969, 0.1531, 0.0044], ["Se", 0.4971, 0.1521, 0.1453], ["W", 0.9969, 0.8194, 0.0748], ["Se", 0.6645, 0.486, 0.0051], ["Se", 0.6638, 0.4867, 0.1458], ["W", 0.9977, 0.3211, 0.076], ["Se", 0.6638, 0.9862, 0.004], ["Se", 0.6608, 0.984, 0.1433], ["O", 0.8285, 0.0057, 0.5949], ["O", 0.9798, 0.8378, 0.4999], ["Zr", 0.6988, 0.3374, 0.5054], ["O", 0.814, 0.3563, 0.5751], ["Nb", 0.2235, 0.4182, 0.3069], ["Zr", 0.8098, 0.7296, 0.8166], ["O", 0.6701, 0.5198, 0.6543], ["O", 0.2722, 0.0216, 0.7461], ["Nb", 0.3088, 0.6624, 0.5278], ["O", 0.5358, 0.2304, 0.7717], ["Nb", 0.2055, 0.5668, 0.8261], ["N", 0.6408, 0.4892, 0.5318], ["Zr", 0.0604, 0.1174, 0.4044], ["O", 0.7225, 0.8069, 0.291], ["O", 0.0514, 0.6767, 0.4028], ["Zr", 0.1732, 0.2735, 0.6164], ["O", 0.8766, 0.5386, 0.4891], ["N", 0.0136, 0.2905, 0.5736], ["O", 0.0549, 0.3079, 0.6856], ["O", 0.988, 0.562, 0.6584], ["O", 0.7962, 0.0496, 0.7035], ["O", 0.5111, 0.5335, 0.3886], ["O", 0.739, 0.627, 0.7467], ["Zr", 0.1566, 0.8599, 0.4647], ["O", 0.3399, 0.6042, 0.4405], ["O", 0.7584, 0.7855, 0.5508], ["O", 0.6565, 0.8463, 0.385], ["O", 0.6218, 0.8937, 0.4819], ["O", 0.3683, 0.0158, 0.6284], ["N", 0.7601, 0.8807, 0.7882], ["Zr", 0.827, 0.1841, 0.6202], ["O", 0.8705, 0.8489, 0.6831], ["Zr", 0.2872, 0.1794, 0.5101], ["O", 0.0683, 0.1372, 0.7752], ["O", 0.5906, 0.6707, 0.8484], ["Nb", 0.5143, 0.3836, 0.5944], ["O", 0.1914, 0.1727, 0.6847], ["Nb", 0.4275, 0.1064, 0.7009], ["O", 0.2664, 0.7609, 0.4582], ["Zr", 0.8859, 0.0923, 0.8019], ["Zr", 0.6152, 0.8624, 0.5674], ["N", 0.4121, 0.4522, 0.2775], ["Nb", 0.1623, 0.591, 0.4152], ["Zr", 0.9861, 0.4307, 0.7173], ["Nb", 0.7183, 0.8658, 0.7042], ["O", 0.9525, 0.9257, 0.3659], ["Nb", 0.6373, 0.9285, 0.3088], ["O", 0.2133, 0.52, 0.7414], ["O", 0.6996, 0.3655, 0.4164], ["O", 0.4837, 0.8405, 0.2746], ["O", 0.0473, 0.57, 0.7838], ["O", 0.9916, 0.8539, 0.7894], ["Nb", 0.42, 0.3516, 0.3713], ["O", 0.8413, 0.6045, 0.8666], ["O", 0.7341, 0.6997, 0.4409], ["Nb", 0.7928, 0.6537, 0.513], ["N", 0.4754, 0.6625, 0.5335], ["O", 0.491, 0.2513, 0.3342], ["O", 0.0831, 0.8353, 0.6675], ["Zr", 0.5394, 0.6889, 0.4494], ["N", 0.496, 0.2843, 0.6712], ["O", 0.3468, 0.9881, 0.3955], ["O", 0.8856, 0.6492, 0.5863], ["O", 0.295, 0.0003, 0.5162], ["O", 0.9, 0.2794, 0.7882], ["N", 0.2564, 0.4282, 0.8338], ["N", 0.4514, 0.4216, 0.7686], ["Zr", 0.2279, 0.805, 0.624], ["N", 0.8189, 0.4044, 0.3082], ["Zr", 0.0874, 0.9795, 0.724], ["O", 0.229, 0.5684, 0.3423], ["O", 0.8326, 0.2497, 0.4767], ["O", 0.1633, 0.0425, 0.4423], ["O", 0.576, 0.765, 0.6458], ["O", 0.9038, 0.1517, 0.3781], ["O", 0.566, 0.067, 0.7132], ["O", 0.1261, 0.7358, 0.5458], ["Zr", 0.9981, 0.5366, 0.5651], ["O", 0.4234, 0.2615, 0.438], ["Nb", 0.6117, 0.4204, 0.7297], ["O", 0.307, 0.772, 0.6908], ["O", 0.0689, 0.5076, 0.8813], ["N", 0.9172, 0.0651, 0.4765], ["Zr", 0.2236, 0.3348, 0.7423], ["N", 0.5032, 0.234, 0.5539], ["Nb", 0.5665, 0.8285, 0.8135], ["N", 0.3454, 0.3474, 0.5668], ["Zr", 0.8807, 0.256, 0.3129], ["N", 0.2271, 0.2858, 0.358], ["N", 0.7736, 0.0829, 0.2636], ["O", 0.6572, 0.0349, 0.8115], ["Nb", 0.5081, 0.133, 0.3917], ["N", 0.0604, 0.3257, 0.2728], ["N", 0.1059, 0.4983, 0.4922], ["O", 0.5719, 0.1187, 0.4717], ["Nb", 0.0191, 0.2972, 0.4955], ["O", 0.368, 0.7256, 0.8445], ["O", 0.8933, 0.0749, 0.8828], ["Nb", 0.8595, 0.4977, 0.3795], ["O", 0.7193, 0.2779, 0.8567], ["Zr", 0.8781, 0.6669, 0.6671], ["N", 0.4058, 0.8466, 0.5619], ["N", 0.5165, 0.7661, 0.7443], ["O", 0.3261, 0.4394, 0.67], ["O", 0.8158, 0.6295, 0.3468], ["O", 0.798, 0.2726, 0.6888], ["O", 0.9825, 0.4273, 0.3875], ["Nb", 0.6947, 0.2071, 0.765], ["N", 0.7762, 0.4186, 0.7602], ["Nb", 0.7873, 0.7766, 0.3589], ["N", 0.4832, 0.3514, 0.8798], ["Zr", 0.3609, 0.6371, 0.6713], ["N", 0.6433, 0.0705, 0.5821], ["N", 0.1161, 0.0948, 0.5669], ["Nb", 0.4789, 0.0426, 0.5526], ["O", 0.165, 0.2736, 0.4679], ["Nb", 0.9416, 0.9737, 0.5384], ["Nb", 0.4459, 0.4795, 0.8404], ["Zr", 0.8881, 0.4715, 0.8411], ["N", 0.221, 0.5982, 0.603], ["Zr", 0.7361, 0.0645, 0.4373], ["N", 0.6333, 0.0769, 0.362], ["H", 0.7477, 0.4031, 0.282], ["H", 0.4204, 0.4013, 0.2439], ["H", 0.4886, 0.5501, 0.2755], ["H", 0.8265, 0.0704, 0.2319], ["H", 0.489, 0.345, 0.9223], ["H", 0.7188, 0.2079, 0.8798], ["H", 0.5063, 0.2862, 0.8602], ["H", 0.9484, 0.1081, 0.9166]]}, "structure_after_r2scan": {"lattice_angstrom": [[11.424, 0.0, 0.0], [-5.712, 9.894, 0.0], [0.0, 0.0, 23.648]], "sites_fractional": [["W", 0.1631, 0.5986, 0.0751], ["Se", 0.831, 0.2659, 0.0055], ["Se", 0.8297, 0.2652, 0.1466], ["W", 0.3297, 0.9313, 0.076], ["Se", 0.9954, 0.5985, 0.0053], ["Se", 0.9971, 0.5983, 0.1468], ["W", 0.162, 0.0956, 0.0779], ["Se", 0.8299, 0.765, 0.0048], ["Se", 0.8286, 0.7646, 0.1466], ["W", 0.3292, 0.4318, 0.0763], ["Se", 0.9986, 0.0983, 0.0075], ["Se", 0.9942, 0.0972, 0.1474], ["W", 0.495, 0.7645, 0.0743], ["Se", 0.1634, 0.4312, 0.0049], ["Se", 0.1642, 0.4341, 0.1464], ["W", 0.4973, 0.2646, 0.0768], ["Se", 0.1624, 0.9313, 0.006], ["Se", 0.1628, 0.9289, 0.1477], ["W", 0.6634, 0.5981, 0.0754], ["Se", 0.3266, 0.2612, 0.0079], ["Se", 0.3299, 0.2647, 0.1474], ["W", 0.8282, 0.9304, 0.0757], ["Se", 0.4953, 0.5963, 0.0045], ["Se", 0.4972, 0.6005, 0.1456], ["W", 0.663, 0.0981, 0.0756], ["Se", 0.3283, 0.7654, 0.0041], ["Se", 0.3299, 0.7642, 0.146], ["W", 0.83, 0.432, 0.0763], ["Se", 0.4963, 0.0988, 0.0054], ["Se", 0.497, 0.0972, 0.1471], ["W", 0.9957, 0.7645, 0.0762], ["Se", 0.6635, 0.4303, 0.0055], ["Se", 0.6637, 0.4327, 0.1471], ["W", 0.9975, 0.2662, 0.0765], ["Se", 0.663, 0.9319, 0.0041], ["Se", 0.6596, 0.9286, 0.1452], ["O", 0.8269, 0.0203, 0.5945], ["O", 0.9799, 0.8517, 0.5004], ["Zr", 0.6952, 0.3482, 0.5045], ["O", 0.8116, 0.3725, 0.5747], ["Nb", 0.2257, 0.4291, 0.3074], ["Zr", 0.8114, 0.7464, 0.8164], ["O", 0.6678, 0.5357, 0.6533], ["O", 0.274, 0.0376, 0.7461], ["Nb", 0.3106, 0.6762, 0.5282], ["O", 0.5382, 0.2465, 0.7695], ["Nb", 0.2086, 0.5861, 0.8254], ["N", 0.6373, 0.5044, 0.5298], ["Zr", 0.0567, 0.1295, 0.4029], ["O", 0.713, 0.8083, 0.2915], ["O", 0.0552, 0.6927, 0.4032], ["Zr", 0.1733, 0.2903, 0.6166], ["O", 0.8739, 0.5503, 0.4886], ["N", 0.0119, 0.3081, 0.5733], ["O", 0.0606, 0.3258, 0.6864], ["O", 0.9952, 0.5831, 0.6572], ["O", 0.7961, 0.067, 0.7025], ["O", 0.5142, 0.5488, 0.3877], ["O", 0.7408, 0.6498, 0.7446], ["Zr", 0.1562, 0.8732, 0.4634], ["O", 0.3439, 0.6216, 0.44], ["O", 0.7581, 0.8016, 0.5492], ["O", 0.6574, 0.8577, 0.3858], ["O", 0.6181, 0.9056, 0.4823], ["O", 0.3639, 0.0284, 0.6281], ["N", 0.7684, 0.905, 0.7888], ["Zr", 0.8233, 0.1987, 0.6183], ["O", 0.874, 0.8674, 0.6819], ["Zr", 0.2847, 0.1936, 0.509], ["O", 0.0724, 0.1591, 0.7771], ["O", 0.6006, 0.6944, 0.8479], ["Nb", 0.5128, 0.3984, 0.5927], ["O", 0.1914, 0.1884, 0.6849], ["Nb", 0.4275, 0.1225, 0.7003], ["O", 0.2695, 0.7763, 0.4596], ["Zr", 0.8908, 0.1173, 0.8027], ["Zr", 0.6163, 0.8789, 0.5677], ["N", 0.4115, 0.4562, 0.2781], ["Nb", 0.1666, 0.6075, 0.4152], ["Zr", 0.9927, 0.4507, 0.7158], ["Nb", 0.723, 0.8842, 0.7053], ["O", 0.9487, 0.9374, 0.3641], ["Nb", 0.6307, 0.9341, 0.3092], ["O", 0.2168, 0.5377, 0.7411], ["O", 0.6978, 0.376, 0.4156], ["O", 0.4799, 0.8468, 0.2733], ["O", 0.0498, 0.5862, 0.7827], ["O", 0.9936, 0.8732, 0.7897], ["Nb", 0.423, 0.3662, 0.3707], ["O", 0.845, 0.621, 0.8644], ["O", 0.7368, 0.7137, 0.4409], ["Nb", 0.7942, 0.6672, 0.5131], ["N", 0.4753, 0.6749, 0.5354], ["O", 0.4868, 0.2588, 0.3341], ["O", 0.0832, 0.8499, 0.6689], ["Zr", 0.5422, 0.7021, 0.45], ["N", 0.4929, 0.2997, 0.6706], ["O", 0.3375, 0.9977, 0.3965], ["O", 0.8831, 0.6628, 0.5865], ["O", 0.2946, 0.0156, 0.515], ["O", 0.9027, 0.3025, 0.7861], ["N", 0.2576, 0.4464, 0.8333], ["N", 0.4603, 0.4448, 0.7695], ["Zr", 0.2238, 0.8149, 0.6254], ["N", 0.8238, 0.4144, 0.3082], ["Zr", 0.089, 0.9958, 0.7241], ["O", 0.2288, 0.5793, 0.3423], ["O", 0.8309, 0.2628, 0.4769], ["O", 0.1576, 0.0553, 0.4426], ["O", 0.5793, 0.7848, 0.6465], ["O", 0.9002, 0.1662, 0.3782], ["O", 0.568, 0.0833, 0.7103], ["O", 0.1243, 0.7491, 0.5458], ["Zr", 0.9973, 0.5504, 0.5643], ["O", 0.4225, 0.2752, 0.4381], ["Nb", 0.6134, 0.4388, 0.7277], ["O", 0.3094, 0.786, 0.6903], ["O", 0.0721, 0.5262, 0.8805], ["N", 0.9144, 0.0785, 0.4755], ["Zr", 0.2266, 0.3528, 0.7428], ["N", 0.5009, 0.2473, 0.5537], ["Nb", 0.5719, 0.8491, 0.8136], ["N", 0.3434, 0.3626, 0.5653], ["Zr", 0.8819, 0.263, 0.3097], ["N", 0.2299, 0.3003, 0.3604], ["N", 0.7714, 0.0869, 0.2643], ["O", 0.663, 0.0583, 0.8088], ["Nb", 0.5013, 0.1406, 0.3913], ["N", 0.0645, 0.3338, 0.2721], ["N", 0.1091, 0.5144, 0.492], ["O", 0.5694, 0.1315, 0.471], ["Nb", 0.0183, 0.3133, 0.4951], ["O", 0.374, 0.7414, 0.8445], ["O", 0.8947, 0.1218, 0.885], ["Nb", 0.8609, 0.5078, 0.3799], ["O", 0.7193, 0.2961, 0.8541], ["Zr", 0.8777, 0.6825, 0.6676], ["N", 0.4043, 0.8598, 0.5633], ["N", 0.5211, 0.7825, 0.7453], ["O", 0.331, 0.4562, 0.6699], ["O", 0.8173, 0.6391, 0.3476], ["O", 0.8016, 0.2926, 0.6876], ["O", 0.9858, 0.4423, 0.39], ["Nb", 0.6963, 0.2248, 0.7616], ["N", 0.7774, 0.4412, 0.7583], ["Nb", 0.7848, 0.7848, 0.3583], ["N", 0.4826, 0.381, 0.8841], ["Zr", 0.366, 0.653, 0.6693], ["N", 0.6428, 0.0873, 0.5792], ["N", 0.1136, 0.1109, 0.567], ["Nb", 0.4725, 0.0527, 0.5538], ["O", 0.1607, 0.2855, 0.4671], ["Nb", 0.9404, 0.9881, 0.5371], ["Nb", 0.4484, 0.5048, 0.8399], ["Zr", 0.8915, 0.4869, 0.8406], ["N", 0.2203, 0.6083, 0.603], ["Zr", 0.731, 0.0763, 0.4375], ["N", 0.6224, 0.0785, 0.3625], ["H", 0.7506, 0.4158, 0.284], ["H", 0.4183, 0.4006, 0.246], ["H", 0.4874, 0.5536, 0.2732], ["H", 0.8072, 0.0701, 0.2276], ["H", 0.4553, 0.3561, 0.9249], ["H", 0.718, 0.2255, 0.8771], ["H", 0.523, 0.3259, 0.8679], ["H", 0.9665, 0.1394, 0.9113]]}, "definitions": "The barrier for holes is the channel's valence edge less the insulator's, and that for electrons is the insulator's conduction edge less the channel's. By our own rule, the glass's valence edge passes over one filled level for every 20 anions, which in oxides usually puts it 0.2 to 0.7 eV under the highest, and with nitrogen can put it further. Its conduction edge passes over up to as many empty levels that are spread over fewer than ten atoms.", "run_times": ["r²SCAN and HSE06 on the channel in our DFT code, 2 runs (3 to 12 atoms): 24 to 45 s each on 16 vCPUs (AMD EPYC, Intel Xeon).", "melt, quench and vibrations of the glass with PET-MAD, 6 runs (101 atoms): 1,471 to 3,587 s each on 4 vCPUs (AMD EPYC).", "r²SCAN relaxation of the glass in our DFT code, 6 runs (101 atoms): 143 to 1,300 s each on 16 vCPUs (AMD EPYC, Intel Xeon).", "levels of the glass in our DFT code, once with HSE06 and twice with dielectric-dependent PBE0, 6 runs (101 atoms): 214 to 503 s each on 16 vCPUs (AMD EPYC, Intel Xeon).", "melt and quench of the film with PET-MAD, 16 runs (130 atoms): 1,926 to 2,687 s each on 4 vCPUs (AMD EPYC).", "relaxation of the sheet on the film with PET-MAD and D3, 16 runs (166 atoms): 415 to 777 s each on 4 vCPUs (AMD EPYC).", "r²SCAN+rVV10 relaxation of the stack in our DFT code, 16 runs (166 atoms): 71 to 178 s each on 16 vCPUs (AMD EPYC, Intel Xeon)."]}